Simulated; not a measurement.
{"formula": "K2MnSnI6", "space_group": "R-3", "property": "orbital make-up of the electronic states", "method": {"name": "r²SCAN+U+rVV10 (U = 1.7 eV on Mn), with Löwdin's projections of the states", "program": "our DFT code", "known_error": "In our tests on eleven compounds of Cr to Ni, VASP's U, which acts on other orbitals than our DFT code's, gave the d states 1 to 9 points more of the valence edge, in one made the lowest empty state another band's, and moved the d states' centre up by up to 0.4 eV and the anion's p down by up to 0.6 in the five where those were compared, while another choice of orbitals often changes a share by 10 to 60% of itself."}, "notes": ["Our DFT code projects the states on free atoms' orbitals, made orthogonal by Löwdin's method, and our own script averages over energy, so counts and shares are approximate.", "A shell's centre is the mean energy of the middle 80% of its filled states, over all its element's atoms, and its marks are the means around their 10% and 90% points. Its count includes its share of the bonds, so a formally empty shell has one too.", "Energies are from the valence-band top, and states are counted down to −12 eV, or −17 for K 3p, Sn 5s, Sn 5p and I 5p. A shell may have gaps between its marks, so its centre is a mean and needn't be a level. Weight in a distant band can pull a mark far out, and the centre too.", "The U lowers the filled states of the shell that it acts on and raises the empty ones, so these figures depend on its size.", "The shares of the highest filled and the lowest empty state are means over any states that are degenerate with them. Those within 0.3 eV can differ, since a flatter band nearby can outweigh that state.", "The rest of the states lies in shells that aren't named, such as most elements' outer s, or in no orbital, as between the atoms. Most metals' empty p shells aren't projected on, so their neighbours' counts and shares take in part of that weight.", "These states are calculated without spin–orbit coupling, which would split I 5p and Sn 5p.", "The remaining notes are on the crystal's structure and ground state.", "In our tests on five chlorides and bromides, the gap in r²SCAN with a U was up to 1.5 eV too narrow.", "r²SCAN+U+rVV10 can choose the wrong magnetic order, or give one to a crystal that really has none."], "structure": {"cell": {"a": 8.34, "c": 20.084}, "sites": [["K", "6c", 0, 0, 0.2196], ["Mn", "3a", 0, 0, 0], ["Sn", "3b", 0, 0, 0.5], ["I", "18f", 0.0167, 0.4155, 0.748]], "relaxed_in": "r²SCAN+U+rVV10 (U = 1.7 eV on Mn)", "starting_structure": "a calculated one from the Alexandria database"}, "values": {"filled_shells": {"K 3p": {"electrons_per_atom": 6.0, "centre_eV": -13.4, "lower_mark_eV": -13.4, "upper_mark_eV": -13.3}, "Mn 3d": {"electrons_per_atom": 5.3, "centre_eV": -4.22, "lower_mark_eV": -4.5, "upper_mark_eV": -2.3}, "Sn 5s": {"electrons_per_atom": 1.9, "centre_eV": -5.39, "lower_mark_eV": -7.8, "upper_mark_eV": -0.2}, "Sn 5p": {"electrons_per_atom": 1.7, "centre_eV": null, "lower_mark_eV": null, "upper_mark_eV": -1.6}, "I 5p": {"electrons_per_atom": 5.5, "centre_eV": -1.8, "lower_mark_eV": -3.5, "upper_mark_eV": -0.8}}, "shares_within_0.3_eV_of_the_valence_band_top_percent": {"I 5p": 73, "Sn 5s": 19, "Mn 3d": 5, "Sn 5p": 1, "the rest": 3}, "shares_within_0.3_eV_of_the_conduction_band_bottom_percent": {"Sn 5p": 43, "I 5p": 13, "Mn 3d": 10, "the rest": 33}, "shares_of_the_highest_filled_state_percent": {"I 5p": 72, "Sn 5s": 20, "Mn 3d": 4, "Sn 5p": 1, "the rest": 2}, "shares_of_the_lowest_empty_state_percent": {"Sn 5p": 47, "I 5p": 11, "Mn 3d": 4, "the rest": 38}}, "ground_state": {"method": "r²SCAN+U+rVV10", "program": "our DFT code", "energy_above_hull_meV_per_atom": 48, "magnetic_order": "antiferromagnetic"}, "notes_on_the_results": {"notes": ["Part of Sn 5p lies far down, among the s bands, which pull its lower mark down to −11.8 eV, and can pull its centre too, which comes out at −3.85 eV, so neither is given as a value.", "The highest energy at which K 3p holds most of the states is −13.36 eV, and the next band begins 0.70 eV above that."]}, "run_times": {"this_property": ["Our DFT code, r²SCAN+U+rVV10 single point with density of states (20 atoms, 48 k-points, 256-point k-mesh for the density of states, spin-polarised): 2.0 min on 16 vCPUs (AMD EPYC)."]}}